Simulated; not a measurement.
{"formula": "CuMnNp2O8", "space_group": "P-1", "property": "orbital make-up of the electronic states", "method": {"name": "r²SCAN+U (U = 1.7 eV on Mn and 1 eV on Np), with Löwdin's projections of the states", "program": "dft", "known_error": "We haven't tested it with a U on an f shell, and without a U another choice of orbitals often changes a share by 10 to 60% of itself, and typically moves a centre by 0.1 eV, or by 0.3 for an early metal's d and 0.7 for a metal's p."}, "notes": ["The DFT code projects the states on free atoms' orbitals, made orthogonal by Löwdin's method, and our own script averages over energy, so counts and shares are approximate.", "A shell's centre is the mean energy of the middle 80% of its filled states, over all its element's atoms, and its marks are the means around their 10% and 90% points. Its count includes its share of the bonds, so a formally empty shell has one too.", "What a shell has below the lowest energy that is counted, as in the 2s bands of N, O and F, is left out, so its count can be short.", "Energies are from the valence-band top, and states are counted down to −12 eV. A shell may have gaps between its marks, so its centre is a mean and needn't be a level. Weight in a distant band can pull a mark far out, and the centre too.", "The U lowers the filled states of the shell that it acts on and raises the empty ones, so these figures depend on its size.", "In reality the 5f states of Np are much changed by spin–orbit coupling and by correlation, which are left out, so their figures are only a rough guide.", "The shares of the highest filled and the lowest empty state are means over any states that are degenerate with them. Those within 0.3 eV can differ, since a flatter band nearby can outweigh that state.", "The rest of the states lies in shells that aren't named, such as most elements' outer s, or in no orbital, as between the atoms. Most metals' empty p shells aren't projected on, so their neighbours' counts and shares take in part of that weight.", "The d shell of Np is wide enough to take in part of the neighbours' states, so its weight in the filled states can be too high.", "The remaining notes are on the crystal's structure and ground state.", "r²SCAN binds monovalent Cu in oxides too weakly against divalent Cu and the metal, by about 0.1 eV for each Cu atom in our test against measurement. So it makes Cu₂O unstable against CuO and Cu, though the real one is stable.", "The ground state's moments on neptunium are the spins alone, without the orbital moments that spin–orbit coupling brings. The real moments on neptunium, and their order, may be quite different, or they may vanish.", "r²SCAN+U can choose the wrong magnetic order, or give one to a crystal that really has none.", "With a U, an order of the d orbitals can distort a crystal far more than it really does."], "caution": "The crystal's structure or ground state is in some doubt; see the notes after the results.", "structure": {"cell": {"a": 4.641, "b": 7.093, "c": 9.101, "alpha": 86.22, "beta": 88.25, "gamma": 85.72}, "sites": [["Cu", "1a", 0, 0, 0], ["Cu", "1b", 0, 0, 0.5], ["Mn", "1c", 0, 0.5, 0], ["Mn", "1g", 0, 0.5, 0.5], ["Np", "2i", 0.494, 0.7517, 0.248], ["Np", "2i", 0.4938, 0.7522, 0.7491], ["O", "2i", 0.1925, 0.7736, 0.6046], ["O", "2i", 0.1998, 0.2852, 0.1066], ["O", "2i", 0.2147, 0.7697, 0.0857], ["O", "2i", 0.2215, 0.284, 0.5896], ["O", "2i", 0.2861, 0.5169, 0.349], ["O", "2i", 0.2877, 0.4876, 0.85], ["O", "2i", 0.2912, 0.9866, 0.3482], ["O", "2i", 0.2933, 0.0219, 0.849]], "relaxed_in": "r²SCAN+U (U = 1.7 eV on Mn and 1 eV on Np)", "starting_structure": "a calculated one from the Alexandria database"}, "values": {"filled_shells": {"Cu 3d": {"electrons_per_atom": 9.2, "centre_eV": -2.23, "lower_mark_eV": -4.7, "upper_mark_eV": -0.8}, "Mn 3d": {"electrons_per_atom": 4.9, "centre_eV": -4.0, "lower_mark_eV": -5.8, "upper_mark_eV": -1.6}, "Np 6d": {"electrons_per_atom": 1.5, "centre_eV": -4.2, "lower_mark_eV": -5.8, "upper_mark_eV": -2.1}, "Np 5f": {"electrons_per_atom": 3.6, "centre_eV": -1.85, "lower_mark_eV": -4.0, "upper_mark_eV": -0.4}, "O 2p": {"electrons_per_atom": 4.7, "centre_eV": -3.26, "lower_mark_eV": -5.3, "upper_mark_eV": -1.3}}, "shares_within_0.3_eV_of_the_valence_band_top_percent": {"Np 5f": 60, "O 2p": 25, "Cu 3d": 9, "Mn 3d": 1, "Np 6d": 1, "the rest": 3}, "shares_within_0.3_eV_of_the_conduction_band_bottom_percent": {"Np 5f": 32, "Cu 3d": 24, "Mn 3d": 19, "O 2p": 16, "Np 6d": 3, "the rest": 6}, "shares_of_the_highest_filled_state_percent": {"Np 5f": 52, "O 2p": 29, "Cu 3d": 12, "Mn 3d": 2, "Np 6d": 1, "the rest": 4}, "shares_of_the_lowest_empty_state_percent": {"Np 5f": 41, "Mn 3d": 36, "O 2p": 14, "Np 6d": 2, "the rest": 7}, "other_spins_edge_below_the_valence_band_top_eV": 0.16, "other_spins_edge_above_the_conduction_band_bottom_eV": 0.03, "top_and_bottom_have_opposite_spins": false}, "ground_state": {"method": "r²SCAN+U", "program": "dft", "energy_above_hull_meV_per_atom": 63, "magnetic_order": "ferrimagnetic"}, "notes_on_the_results": {"notes": ["The remaining notes are on the crystal's structure and ground state.", "The crystal's relaxation began in space group Cmmm with 12 atoms in the primitive cell, and didn't keep that symmetry.", "Against the structure on which the magnetic orders were first compared, the lowest one's relaxation strains the crystal by up to 5.7% and shifts atoms by up to 0.27 Å.", "The electrons with a U may settle in several states, and this is the lowest that a search found in this cell.", "The crystal has moments on Cu, which has no U, and in our tests on such compounds the gap in r²SCAN+U was typically a third of HSE06's."]}, "run_times": {"this_property": ["r²SCAN+U single point with density of states (24 atoms, 72 k-points, 576-point k-mesh for the density of states, spin-polarised): 6.0 min on 16 vCPUs (Intel Xeon)."]}}